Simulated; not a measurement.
{"formula": "Ni2FeGa", "space_group": "Fm-3m", "property": "orbital make-up of the electronic states", "method": {"name": "r²SCAN, with Löwdin's projections of the states", "program": "our DFT code", "known_error": "In our tests on 61 crystals, our DFT code and VASP agreed within 0.05 eV on a centre and 1 point on a share nine times in ten, but another choice of orbitals often changes a share by 10 to 60% of itself, and typically moves a centre by 0.1 eV, or by 0.3 for an early metal's d and 0.7 for a metal's p."}, "notes": ["Our DFT code projects the states on free atoms' orbitals, made orthogonal by Löwdin's method, and our own script averages over energy, so counts and shares are approximate.", "A shell's centre is the mean energy of the middle 80% of its filled states, over all its element's atoms, and its marks are the means around their 10% and 90% points. Its count includes its share of the bonds, so a formally empty shell has one too.", "Energies are from the Fermi level, and states are counted down to −12 eV, or −17 for Ga 4s and Ga 4p. A shell may have gaps between its marks, so its centre is a mean and needn't be a level. Weight in a distant band can pull a mark far out, and the centre too.", "Densities of states are of both spins, and are converged to about 5%, except beside narrow peaks and in dips. Those at the Fermi level are averaged over about 0.1 eV, so beside a steep edge they take in its tail.", "The rest of the states lies in shells that aren't named, such as most elements' outer s, or in no orbital, as between the atoms. Most metals' empty p shells aren't projected on, so their neighbours' counts and shares take in part of that weight.", "The remaining notes are on the crystal's structure and ground state.", "r²SCAN puts the magnetic metals Cr, Fe and Co too low in energy beside many of their compounds, so one that has been made can seem unstable, most of all where that element is among its competing phases.", "r²SCAN can give a metal moments that are too large, or that the real one lacks, and can choose the wrong order."], "values": {"filled_shells": {"Ni 3d": {"electrons_per_atom": 8.9, "centre_eV": -2.27, "lower_mark_eV": -4.0, "upper_mark_eV": -0.9}, "Fe 3d": {"electrons_per_atom": 6.6, "centre_eV": -3.55, "lower_mark_eV": -5.3, "upper_mark_eV": -1.3}, "Ga 4s": {"electrons_per_atom": 1.3, "centre_eV": -7.88, "lower_mark_eV": -9.9, "upper_mark_eV": -3.6}, "Ga 4p": {"electrons_per_atom": 2.9, "centre_eV": -4.19, "lower_mark_eV": -7.0, "upper_mark_eV": -1.2}}, "states_at_the_fermi_level_per_eV_per_atom": 0.92, "mean_states_per_eV_per_atom_in_ranges_from_the_fermi_level": {"−1.5 to 0 eV": 0.84, "−0.3 to 0 eV": 0.95, "0 to 0.3 eV": 0.69, "0 to 1.5 eV": 0.71}, "shares_at_the_fermi_level_percent": {"Ni 3d": 49, "Fe 3d": 34, "Ga 4p": 10, "Ga 4s": 1, "the rest": 6}, "states_at_the_fermi_level_per_eV_per_atom_of_its_element": {"Ni 3d": 0.91, "Fe 3d": 1.24, "Ga 4s": 0.048, "Ga 4p": 0.37}}, "structure": {"cell": {"a": 5.708}, "sites": [["Ni", "8c", 0.25, 0.25, 0.25], ["Fe", "4a", 0, 0, 0], ["Ga", "4b", 0.5, 0.5, 0.5]], "relaxed_in": "r²SCAN", "starting_structure": "a calculated one from the Open Quantum Materials Database"}, "ground_state": {"method": "r²SCAN", "program": "our DFT code", "energy_above_hull_meV_per_atom": 29, "magnetic_order": "ferromagnetic"}, "notes_on_the_results": {"notes": ["Within 1.5 eV of the Fermi level the density of states, per eV and atom and averaged over about 0.1 eV, is highest (2.33) at −1.45 eV. Within 1.5 eV of the Fermi level it is lowest (0.20) at −0.90 eV."]}, "run_times": {"this_property": ["Our DFT code, r²SCAN single point with density of states (4 atoms, 11×11×11 k-mesh, 20×20×20 k-mesh for the density of states, spin-polarised): 28 s on 4 vCPUs (AMD EPYC)."]}}